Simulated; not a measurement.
{"material": "NiBi₂ on GaN(000-1)", "family": "contacts to nitride semiconductors", "design": {"semiconductor": "GaN", "face": "(000-1)", "contact": "NiBi2"}, "name": "NiBi₂ on GaN(000-1)", "semiconductor": "GaN", "semiconductor_face": "(000-1)", "contact": "NiBi2", "contact_structure": "relaxed from COD 4003075", "contact_space_group": "C2/m", "spin": "none, so any magnetic order is left out", "terminating_element": null, "segregated_element": null, "method": "Periodic cells of alternating semiconductor and contact, each with two interfaces and its own orientation of the contact, which takes the strain. The learned potential PET-MAD chose each cell's endings and arrangement. Our DFT code then relaxed all but the semiconductor's middle in r²SCAN (PAW, 480 eV). A barrier joins r²SCAN's Fermi level to the bulk's HSE06 band edges through the electrostatic potential in that middle, with spin–orbit coupling in the valence edge. It is the named face's, and the interface energy is the mean of that face's and the opposite one's. The interface energy is against the bulk semiconductor and the strained contact, whose strain energy is the learned potential's, at the chemical potentials given, which are in the middle of any range that is left free, and against the pure element for any added atoms. That with no reservoir has each cell at the potentials that favour it least, of those that the two crystals allow. A relaxation has settled once its forces are under 0.12 eV/Å and the next step promises under 0.03 eV, or once they are under 0.35 eV/Å and two steps have gained under 0.03 eV.", "check_against_measurements": {"summary": "This method failed its comparison with measurements on such contacts. Against published electron barriers of 13 contacts on GaN and AlN, it was 1.16 eV off (root mean square), though studies of n-type and p-type layers differ by more than that among themselves. Within one study, the difference between two contacts was 1.00 eV off, which is worse than the 0.42 eV of predicting none. AlGaN₂, BN, most compounds and interface energies are unchecked. That comparison came before the search was made to favour stoichiometric faces, and a rerun of most of its cases was still worse than predicting none. The calculated gaps of GaN and AlN are 3.15 and 5.61 eV, against a measured 3.43 (Liu et al., MRS Proceedings) and 6.02 (Physical Review B 82, 075208, 2010). So these values are this method's, and aren't known to be a real contact's.", "properties": {}}, "notes": ["on this polar face the barrier is rough, as the potential's slope in the semiconductor's middle is followed in a straight line to the face", "every interface is clean and at 0 K; the search lets the outer 3 to 4 Å of each crystal mix, which for a reactive metal can take up most or all of the contact, as that may be only 11 Å thick", "the search is short and can miss the lowest arrangement, and the barriers have no image lowering or band bending", "the k-mesh is shifted to leave out the zone's centre, so states at a band's very edge aren't sampled; a negative barrier means that the Fermi level lies in the band, and its size is rough", "VASP supplied the band edges' small steps from the k-mesh to the true extrema, and the spin–orbit shift", "in choosing the cells, any more or less N than a stoichiometric face has was priced at whichever end of the semiconductor's range of chemical potentials favours it least", "the search could add or remove outer atoms, so the element that meets the contact needn't be the one that usually ends this face"], "electron_barrier_eV": 1.45, "hole_barrier_eV": 1.7, "hse06_band_gap_eV": 3.15, "interface_energy_J_per_m2": 1.46, "interface_energy_with_no_reservoir_J_per_m2": 1.46, "values_are": "means over the cells", "cells_without_a_result": 0, "barrier_standard_error_eV": 0.19, "barrier_standard_error_is": "from the 0.27 eV by which such a contact's cells usually scatter", "chemical_potentials_against_the_elements_eV": {"Ga": -0.65, "N": -0.65, "Ni": 0.02, "Bi": 0.02}, "cells": [{"contact_face": "(100)", "contact_strains_percent": [4.7, -0.6], "area_angstrom2": 70.4, "formula": "Bi24Ga72N72Ni9", "electron_barrier_eV": 1.32, "hole_barrier_eV": 1.83, "interface_energy_J_per_m2": 1.37, "rough_electron_barrier_at_the_opposite_face_eV": 0.5, "k_mesh": [6, 2, 1], "largest_force_eV_per_angstrom": 0.106, "relaxation_settled": true, "thickest_mixed_layer_angstrom": 0.0, "contact_atoms": 33, "contact_atoms_over_3.6_angstrom_from_the_semiconductors": 19, "structure_from_the_learned_potential": {"lattice_angstrom": [[4.783, 2.761, 0.0], [-6.377, 11.045, 0.0], [-0.033, -1.887, 36.777]], "species": ["Bi", "Bi", "Bi", "Bi", "Bi", "Bi", "Bi", "Bi", "Bi", "Ga", "Ga", "Ga", "Ga", "Ga", "Ga", "Ga", "N", "N", "N", "Ga", "N", "N", "N", "N", "N", "Ga", "Ga", "Ga", "Ga", "Ga", "Ga", "Ga", "Ga", "N", "N", "N", "N", "N", "N", "N", "N", "Ga", "Ga", "Ga", "Ga", "Ga", "Ga", "Ga", "Ga", "N", "N", "N", "N", "N", "N", "N", "N", "Ga", "Ga", "Ga", "Ga", "Ga", "Ga", "Ga", "Ga", "N", "N", "N", "N", "N", "N", "N", "N", "Ga", "Ga", "Ga", "Ga", "Ga", "Ga", "Ga", "Ga", "N", "N", "N", "N", "N", "N", "N", "N", "Ga", "Ga", "Ga", "Ga", "Ga", "Ga", "Ga", "Ga", "N", "N", "N", "N", "N", "N", "N", "N", "Ga", "Ga", "Ga", "Ga", "Ga", "Ga", "Ga", "Ga", "N", "N", "N", "N", "N", "N", "N", "N", "Ga", "Ga", "Ga", "Ga", "Ga", "Ga", "Ga", "Ga", "N", "N", "N", "N", "N", "N", "N", "N", "Ga", "Ga", "Ga", "Ga", "Ga", "Ga", "Ga", "Ga", "N", "N", "N", "N", "N", "N", "N", "N", "Ni", "Ni", "Ni", "Bi", "Bi", "Bi", "Bi", "Bi", "Bi", "Bi", "Bi", "Bi", "Bi", "Bi", "Bi", "Ni", "Ni", "Ni", "Ni", "Ni", "Ni", "Bi", "Bi", "Bi"], "cartesian_positions_angstrom": [[0.385, 2.06, -16.501], [-3.808, 9.473, -16.432], [-1.667, 5.761, -16.439], [-1.468, 13.39, -13.515], [2.884, 5.839, -13.513], [1.936, 2.955, -13.558], [-2.189, 10.428, -13.351], [-0.04, 6.698, -13.346], [-3.852, 6.981, -13.179], [-6.343, 11.024, -10.767], [-1.592, 2.795, -10.767], [1.637, 2.782, -10.764], [0.005, 5.576, -10.732], [-3.136, 11.016, -10.731], [-0.006, 10.975, -10.679], [1.536, 8.304, -10.682], [-4.737, 11.964, -10.134], [0.025, 3.715, -10.133], [3.234, 3.704, -10.108], [-1.626, 8.26, -10.428], [-1.56, 11.948, -10.05], [1.601, 6.475, -10.049], [-1.631, 6.416, -10.018], [-3.226, 9.178, -10.018], [-0.046, 9.172, -9.938], [3.206, 3.689, -8.136], [1.605, 0.925, -8.139], [0.012, 3.684, -8.139], [-1.591, 11.967, -8.09], [1.6, 6.44, -8.089], [-3.216, 9.206, -8.033], [-1.603, 6.412, -8.033], [-0.008, 9.195, -7.989], [-1.619, 8.266, -7.443], [1.607, 2.765, -7.513], [0.013, 0.007, -7.496], [-1.578, 2.764, -7.495], [-3.191, 11.052, -7.474], [0.008, 5.511, -7.473], [-0.015, 11.042, -7.432], [1.588, 8.266, -7.431], [-4.792, 8.29, -5.475], [-3.193, 11.057, -5.503], [-3.186, 5.509, -5.474], [-1.603, 8.277, -5.475], [-1.583, 2.757, -5.521], [0.009, 5.51, -5.502], [0.003, 0.01, -5.521], [1.6, 2.763, -5.531], [-1.602, 11.976, -4.877], [-4.786, 11.972, -4.884], [-0.003, 9.201, -4.872], [-3.192, 9.212, -4.874], [1.601, 6.429, -4.877], [-1.588, 6.434, -4.873], [3.189, 3.68, -4.889], [0.006, 3.674, -4.884], [-1.594, 11.965, -2.917], [-4.783, 11.965, -2.917], [0.0, 9.204, -2.917], [-3.188, 9.204, -2.917], [1.594, 6.443, -2.917], [-1.594, 6.443, -2.917], [3.188, 3.682, -2.917], [0.0, 3.682, -2.917], [-4.783, 8.284, -2.277], [-3.188, 11.045, -2.277], [-3.188, 5.522, -2.277], [-1.594, 8.284, -2.277], [-1.594, 2.761, -2.277], [0.0, 5.522, -2.277], [0.0, 0.0, -2.277], [1.594, 2.761, -2.277], [-4.783, 8.284, -0.32], [-3.188, 11.045, -0.32], [-3.188, 5.522, -0.32], [-1.594, 8.284, -0.32], [-1.594, 2.761, -0.32], [0.0, 5.522, -0.32], [0.0, 0.0, -0.32], [1.594, 2.761, -0.32], [-1.594, 11.965, 0.32], [-4.783, 11.965, 0.32], [0.0, 9.204, 0.32], [-3.188, 9.204, 0.32], [1.594, 6.443, 0.32], [-1.594, 6.443, 0.32], [3.188, 3.682, 0.32], [0.0, 3.682, 0.32], [-1.594, 11.965, 2.277], [-4.783, 11.965, 2.277], [0.0, 9.204, 2.277], [-3.188, 9.204, 2.277], [1.594, 6.443, 2.277], [-1.594, 6.443, 2.277], [3.188, 3.682, 2.277], [0.0, 3.682, 2.277], [-4.783, 8.284, 2.917], [-3.188, 11.045, 2.917], [-3.188, 5.522, 2.917], [-1.594, 8.284, 2.917], [-1.594, 2.761, 2.917], [0.0, 5.522, 2.917], [0.0, 0.0, 2.917], [1.594, 2.761, 2.917], [-4.785, 8.292, 4.868], [-3.19, 11.053, 4.87], [-3.189, 5.525, 4.86], [-1.596, 8.289, 4.863], [-1.59, 2.759, 4.868], [0.002, 5.522, 4.863], [0.002, 0.004, 4.873], [1.598, 2.76, 4.87], [-1.599, 11.972, 5.522], [-4.784, 11.967, 5.534], [-0.0, 9.211, 5.492], [-3.19, 9.214, 5.506], [1.598, 6.442, 5.492], [-1.595, 6.445, 5.489], [3.19, 3.678, 5.522], [0.006, 3.678, 5.506], [-1.602, 6.442, 7.434], [1.597, 6.446, 7.438], [0.001, 9.211, 7.438], [-3.187, 9.217, 7.454], [0.008, 3.682, 7.454], [-1.599, 11.974, 7.474], [3.191, 3.678, 7.474], [1.595, 0.924, 7.492], [-1.594, 8.286, 8.056], [-0.001, 5.528, 8.056], [1.586, 8.283, 8.063], [-4.783, 8.295, 8.082], [-1.588, 2.761, 8.082], [-3.187, 11.05, 8.145], [1.596, 2.765, 8.144], [-6.377, 11.048, 8.151], [-0.011, 5.557, 10.002], [-1.574, 8.265, 10.001], [-4.762, 8.277, 10.028], [-1.594, 2.791, 10.029], [1.567, 8.274, 10.025], [1.584, 2.795, 10.107], [4.78, 2.765, 10.111], [-3.169, 11.026, 10.108], [-1.611, 6.438, 10.63], [-0.024, 9.217, 10.633], [1.589, 6.425, 10.635], [-0.017, 3.725, 10.675], [-3.163, 9.175, 10.677], [3.195, 3.712, 10.721], [-1.57, 11.964, 10.722], [-4.771, 11.977, 10.735], [-2.224, 6.082, 12.395], [1.772, 6.37, 12.525], [0.026, 9.401, 12.525], [-2.778, 8.577, 12.886], [-0.34, 4.356, 12.885], [-1.354, 11.678, 12.981], [3.057, 4.038, 12.982], [1.59, 0.922, 13.011], [0.994, 7.937, 14.408], [-1.573, 6.426, 16.403], [-3.672, 10.113, 16.428], [0.574, 2.762, 16.425], [-0.147, 9.717, 17.299], [-2.222, 13.408, 17.161], [1.995, 6.012, 17.288], [-2.496, 8.326, 18.161], [-4.616, 12.03, 18.163], [-0.386, 4.674, 18.157], [-2.88, 5.667, 18.617], [-5.024, 9.345, 18.574], [-0.769, 1.972, 18.568], [-0.501, 7.038, 19.558], [-2.632, 10.726, 19.487], [1.624, 3.355, 19.484]]}, "structure_relaxed_in_r2scan": {"lattice_angstrom": [[4.783, 2.761, 0.0], [-6.377, 11.045, 0.0], [-0.053, -1.899, 36.748]], "species": ["Bi", "Bi", "Bi", "Bi", "Bi", "Bi", "Bi", "Bi", "Bi", "Ga", "Ga", "Ga", "Ga", "Ga", "Ga", "Ga", "N", "N", "N", "Ga", "N", "N", "N", "N", "N", "Ga", "Ga", "Ga", "Ga", "Ga", "Ga", "Ga", "Ga", "N", "N", "N", "N", "N", "N", "N", "N", "Ga", "Ga", "Ga", "Ga", "Ga", "Ga", "Ga", "Ga", "N", "N", "N", "N", "N", "N", "N", "N", "Ga", "Ga", "Ga", "Ga", "Ga", "Ga", "Ga", "Ga", "N", "N", "N", "N", "N", "N", "N", "N", "Ga", "Ga", "Ga", "Ga", "Ga", "Ga", "Ga", "Ga", "N", "N", "N", "N", "N", "N", "N", "N", "Ga", "Ga", "Ga", "Ga", "Ga", "Ga", "Ga", "Ga", "N", "N", "N", "N", "N", "N", "N", "N", "Ga", "Ga", "Ga", "Ga", "Ga", "Ga", "Ga", "Ga", "N", "N", "N", "N", "N", "N", "N", "N", "Ga", "Ga", "Ga", "Ga", "Ga", "Ga", "Ga", "Ga", "N", "N", "N", "N", "N", "N", "N", "N", "Ga", "Ga", "Ga", "Ga", "Ga", "Ga", "Ga", "Ga", "N", "N", "N", "N", "N", "N", "N", "N", "Ni", "Ni", "Ni", "Bi", "Bi", "Bi", "Bi", "Bi", "Bi", "Bi", "Bi", "Bi", "Bi", "Bi", "Bi", "Ni", "Ni", "Ni", "Ni", "Ni", "Ni", "Bi", "Bi", "Bi"], "cartesian_positions_angstrom": [[0.361, 2.049, -16.62], [-3.831, 9.508, -16.474], [-1.649, 5.728, -16.478], [-1.516, 13.412, -13.566], [2.887, 5.785, -13.566], [1.883, 2.927, -13.597], [-2.318, 10.494, -13.414], [-0.04, 6.552, -13.413], [-4.033, 6.876, -13.168], [-6.338, 11.028, -10.807], [-1.588, 2.801, -10.806], [1.638, 2.785, -10.8], [0.01, 5.58, -10.773], [-3.132, 11.022, -10.773], [0.006, 10.975, -10.692], [1.538, 8.321, -10.692], [-4.733, 11.968, -10.143], [0.029, 3.721, -10.143], [3.236, 3.708, -10.122], [-1.606, 8.275, -10.337], [-1.556, 11.954, -10.063], [1.604, 6.48, -10.063], [-1.619, 6.419, -10.018], [-3.22, 9.192, -10.018], [-0.024, 9.189, -9.898], [3.208, 3.692, -8.16], [1.607, 0.931, -8.162], [0.016, 3.686, -8.162], [-1.59, 11.974, -8.11], [1.604, 6.44, -8.11], [-3.22, 9.219, -8.036], [-1.596, 6.406, -8.036], [0.005, 9.206, -7.969], [-1.618, 8.269, -7.44], [1.609, 2.769, -7.514], [0.015, 0.013, -7.497], [-1.574, 2.766, -7.497], [-3.19, 11.062, -7.469], [0.015, 5.511, -7.469], [-0.016, 11.056, -7.419], [1.597, 8.263, -7.419], [-4.793, 8.296, -5.472], [-3.193, 11.062, -5.506], [-3.182, 5.506, -5.472], [-1.606, 8.276, -5.478], [-1.581, 2.757, -5.53], [0.013, 5.509, -5.506], [0.003, 0.012, -5.53], [1.601, 2.764, -5.539], [-1.601, 11.98, -4.873], [-4.785, 11.975, -4.883], [-0.002, 9.203, -4.872], [-3.19, 9.216, -4.87], [1.604, 6.428, -4.873], [-1.585, 6.435, -4.87], [3.19, 3.682, -4.889], [0.008, 3.674, -4.883], [-1.594, 11.965, -2.917], [-4.783, 11.965, -2.917], [0.0, 9.204, -2.917], [-3.188, 9.204, -2.917], [1.594, 6.443, -2.917], [-1.594, 6.443, -2.917], [3.188, 3.682, -2.917], [0.0, 3.682, -2.917], [-4.783, 8.284, -2.277], [-3.188, 11.045, -2.277], [-3.188, 5.522, -2.277], [-1.594, 8.284, -2.277], [-1.594, 2.761, -2.277], [0.0, 5.522, -2.277], [0.0, 0.0, -2.277], [1.594, 2.761, -2.277], [-4.783, 8.284, -0.32], [-3.188, 11.045, -0.32], [-3.188, 5.522, -0.32], [-1.594, 8.284, -0.32], [-1.594, 2.761, -0.32], [0.0, 5.522, -0.32], [0.0, 0.0, -0.32], [1.594, 2.761, -0.32], [-1.594, 11.965, 0.32], [-4.783, 11.965, 0.32], [0.0, 9.204, 0.32], [-3.188, 9.204, 0.32], [1.594, 6.443, 0.32], [-1.594, 6.443, 0.32], [3.188, 3.682, 0.32], [0.0, 3.682, 0.32], [-1.594, 11.965, 2.277], [-4.783, 11.965, 2.277], [0.0, 9.204, 2.277], [-3.188, 9.204, 2.277], [1.594, 6.443, 2.277], [-1.594, 6.443, 2.277], [3.188, 3.682, 2.277], [0.0, 3.682, 2.277], [-4.783, 8.284, 2.917], [-3.188, 11.045, 2.917], [-3.188, 5.522, 2.917], [-1.594, 8.284, 2.917], [-1.594, 2.761, 2.917], [0.0, 5.522, 2.917], [0.0, 0.0, 2.917], [1.594, 2.761, 2.917], [-4.786, 8.287, 4.874], [-3.191, 11.048, 4.875], [-3.19, 5.522, 4.869], [-1.596, 8.285, 4.872], [-1.593, 2.758, 4.874], [-0.0, 5.521, 4.872], [-0.0, 0.0, 4.878], [1.595, 2.758, 4.874], [-1.599, 11.968, 5.52], [-4.784, 11.965, 5.53], [-0.001, 9.209, 5.497], [-3.191, 9.211, 5.507], [1.597, 6.441, 5.497], [-1.595, 6.443, 5.493], [3.188, 3.676, 5.52], [0.004, 3.676, 5.507], [-1.604, 6.438, 7.448], [1.593, 6.444, 7.452], [-0.0, 9.204, 7.452], [-3.188, 9.209, 7.462], [0.004, 3.681, 7.461], [-1.598, 11.966, 7.478], [3.186, 3.679, 7.478], [1.596, 0.922, 7.49], [-1.597, 8.283, 8.064], [-0.003, 5.522, 8.064], [1.586, 8.28, 8.073], [-4.784, 8.291, 8.089], [-1.589, 2.758, 8.089], [-3.191, 11.045, 8.142], [1.592, 2.76, 8.142], [-6.378, 11.045, 8.134], [-0.015, 5.552, 10.022], [-1.577, 8.258, 10.022], [-4.764, 8.261, 10.042], [-1.606, 2.79, 10.042], [1.562, 8.266, 10.051], [1.574, 2.791, 10.107], [4.776, 2.758, 10.088], [-3.173, 11.014, 10.107], [-1.612, 6.433, 10.627], [-0.026, 9.207, 10.64], [1.583, 6.421, 10.64], [-0.021, 3.714, 10.693], [-3.172, 9.171, 10.694], [3.196, 3.696, 10.711], [-1.578, 11.966, 10.712], [-4.78, 11.968, 10.743], [-2.234, 6.074, 12.411], [1.828, 6.286, 12.54], [-0.019, 9.485, 12.541], [-2.804, 8.596, 12.911], [-0.334, 4.318, 12.91], [-1.414, 11.766, 12.972], [3.105, 3.937, 12.971], [1.544, 0.892, 12.996], [1.017, 7.949, 14.37], [-1.592, 6.42, 16.362], [-3.595, 10.163, 16.406], [0.654, 2.807, 16.404], [-0.112, 9.664, 17.234], [-2.167, 13.444, 17.036], [1.964, 6.076, 17.228], [-2.482, 8.303, 18.124], [-4.626, 12.027, 18.134], [-0.403, 4.7, 18.119], [-2.827, 5.701, 18.634], [-4.98, 9.346, 18.48], [-0.749, 2.015, 18.474], [-0.47, 7.06, 19.552], [-2.561, 10.723, 19.401], [1.654, 3.425, 19.397]]}}, {"contact_face": "(001)", "contact_strains_percent": [-4.7, -7.0], "area_angstrom2": 70.4, "formula": "Bi30Ga72N72Ni16", "electron_barrier_eV": 1.58, "hole_barrier_eV": 1.57, "interface_energy_J_per_m2": 1.56, "rough_electron_barrier_at_the_opposite_face_eV": 0.5, "k_mesh": [4, 2, 1], "largest_force_eV_per_angstrom": 0.099, "relaxation_settled": true, "thickest_mixed_layer_angstrom": 0.0, "contact_atoms": 46, "contact_atoms_over_3.6_angstrom_from_the_semiconductors": 30, "structure_from_the_learned_potential": {"lattice_angstrom": [[-3.188, 5.523, 0.0], [-7.971, -8.284, 0.0], [-2.374, -2.054, 38.624]], "species": ["Bi", "Bi", "Bi", "Ni", "Ni", "Ni", "Ni", "Ni", "Ni", "Bi", "Bi", "Bi", "Bi", "Bi", "Bi", "Ni", "Ga", "Ga", "Ga", "Ga", "N", "N", "Ga", "N", "N", "Ga", "N", "Ga", "N", "Ga", "N", "N", "Ga", "Ga", "Ga", "N", "Ga", "Ga", "N", "Ga", "N", "N", "N", "N", "N", "Ga", "N", "Ga", "Ga", "Ga", "Ga", "Ga", "Ga", "Ga", "Ga", "Ga", "N", "N", "N", "N", "N", "N", "N", "N", "Ga", "Ga", "Ga", "Ga", "Ga", "Ga", "Ga", "Ga", "N", "N", "N", "N", "N", "N", "N", "N", "Ga", "Ga", "Ga", "Ga", "Ga", "Ga", "Ga", "Ga", "N", "N", "N", "N", "N", "N", "N", "N", "Ga", "Ga", "Ga", "Ga", "Ga", "Ga", "Ga", "Ga", "N", "N", "N", "N", "N", "N", "N", "N", "Ga", "Ga", "Ga", "Ga", "Ga", "Ga", "Ga", "Ga", "N", "N", "N", "N", "N", "N", "N", "N", "Ga", "Ga", "Ga", "Ga", "Ga", "Ga", "Ga", "Ga", "N", "N", "N", "N", "N", "N", "N", "N", "Ga", "Ga", "Ga", "Ga", "Ga", "Ga", "Ga", "Ga", "N", "N", "N", "N", "N", "N", "N", "N", "Ni", "Ni", "Ni", "Bi", "Bi", "Bi", "Bi", "Bi", "Bi", "Bi", "Bi", "Bi", "Ni", "Ni", "Ni", "Bi", "Bi", "Bi", "Bi", "Bi", "Bi", "Ni", "Ni", "Ni", "Bi", "Bi", "Bi", "Bi", "Bi", "Bi"], "cartesian_positions_angstrom": [[-8.825, -2.397, -16.271], [-5.264, -1.575, -16.219], [-1.43, -0.648, -16.31], [-3.752, 0.604, -16.268], [-7.956, -6.65, -16.142], [-7.488, -0.166, -16.157], [-1.97, 1.322, -14.628], [-5.673, 0.517, -14.554], [-6.136, -6.017, -14.397], [-8.45, -5.038, -13.609], [-7.609, -8.108, -13.6], [-3.432, -0.599, -13.525], [-4.776, -3.798, -13.663], [-4.203, 2.459, -13.547], [-7.159, -1.322, -13.153], [-1.738, 1.108, -12.221], [-4.749, 2.726, -10.764], [-4.759, -2.836, -10.734], [-6.388, -0.064, -10.699], [-9.565, -5.426, -10.691], [-1.631, 0.961, -10.061], [-9.57, -1.835, -10.081], [-6.371, -5.518, -10.59], [-3.176, -1.886, -10.11], [-4.822, 0.895, -10.081], [-3.236, -0.029, -10.668], [-6.317, -1.893, -10.008], [-8.003, -8.248, -10.69], [-3.2, 3.727, -10.079], [-7.935, -2.718, -10.672], [-7.953, -4.562, -10.068], [-4.774, -4.645, -10.026], [-3.183, -1.862, -8.109], [-4.795, 0.909, -8.096], [-3.2, 3.692, -8.095], [-3.194, -0.015, -7.496], [-6.351, -1.859, -8.052], [-4.771, -4.615, -8.051], [-7.981, -8.276, -7.483], [-7.971, -4.59, -8.062], [-7.972, -2.755, -7.466], [-6.383, -5.524, -7.471], [-6.371, -0.017, -7.459], [-4.762, -2.778, -7.456], [-4.778, 2.752, -7.49], [-1.61, 0.933, -8.062], [-1.601, 2.776, -7.484], [-9.568, -1.841, -8.066], [-7.97, -2.759, -5.49], [-6.371, -0.004, -5.49], [-4.782, 2.758, -5.51], [-6.378, -5.522, -5.49], [-4.773, -2.765, -5.488], [-3.191, -0.006, -5.509], [-9.569, -5.518, -5.498], [-0.004, 0.002, -5.498], [-9.569, -1.843, -4.884], [-4.782, -4.608, -4.881], [-3.182, -1.841, -4.883], [-7.974, -4.602, -4.885], [-6.372, -1.846, -4.881], [-4.779, 0.92, -4.886], [-3.192, 3.684, -4.888], [-1.6, 0.922, -4.891], [-9.565, -1.841, -2.917], [-4.783, -4.602, -2.917], [-3.188, -1.841, -2.917], [-7.971, -4.602, -2.917], [-6.377, -1.841, -2.917], [-4.783, 0.92, -2.917], [-3.188, 3.682, -2.917], [-1.594, 0.92, -2.917], [-7.971, -2.761, -2.277], [-6.377, 0.0, -2.277], [-4.783, 2.761, -2.277], [-6.377, -5.522, -2.277], [-4.783, -2.761, -2.277], [-3.188, 0.0, -2.277], [-9.565, -5.522, -2.277], [0.0, 0.0, -2.277], [-7.971, -2.761, -0.32], [-6.377, 0.0, -0.32], [-4.783, 2.761, -0.32], [-6.377, -5.522, -0.32], [-4.783, -2.761, -0.32], [-3.188, 0.0, -0.32], [-9.565, -5.522, -0.32], [0.0, 0.0, -0.32], [-9.565, -1.841, 0.32], [-4.783, -4.602, 0.32], [-3.188, -1.841, 0.32], [-7.971, -4.602, 0.32], [-6.377, -1.841, 0.32], [-4.783, 0.92, 0.32], [-3.188, 3.682, 0.32], [-1.594, 0.92, 0.32], [-9.565, -1.841, 2.277], [-4.783, -4.602, 2.277], [-3.188, -1.841, 2.277], [-7.971, -4.602, 2.277], [-6.377, -1.841, 2.277], [-4.783, 0.92, 2.277], [-3.188, 3.682, 2.277], [-1.594, 0.92, 2.277], [-7.971, -2.761, 2.917], [-6.377, 0.0, 2.917], [-4.783, 2.761, 2.917], [-6.377, -5.522, 2.917], [-4.783, -2.761, 2.917], [-3.188, 0.0, 2.917], [-9.565, -5.522, 2.917], [0.0, 0.0, 2.917], [-7.971, -2.756, 4.864], [-6.368, 0.007, 4.866], [-4.784, 2.761, 4.877], [-6.376, -5.518, 4.864], [-4.777, -2.753, 4.868], [-3.186, -0.001, 4.869], [-9.568, -5.524, 4.87], [-0.006, -0.0, 4.867], [-9.571, -1.84, 5.495], [-4.778, -4.596, 5.494], [-3.188, -1.836, 5.53], [-7.973, -4.598, 5.496], [-6.375, -1.834, 5.499], [-4.773, 0.918, 5.524], [-3.19, 3.683, 5.51], [-1.6, 0.918, 5.518], [-9.579, -1.841, 7.439], [-4.775, -4.593, 7.438], [-6.375, -1.82, 7.443], [-7.973, -4.592, 7.443], [-3.192, 3.682, 7.461], [-1.607, 0.909, 7.475], [-4.757, 0.909, 7.483], [-3.189, -1.83, 7.492], [-6.374, -5.519, 8.05], [-7.97, -2.74, 8.062], [-1.592, 2.76, 8.079], [-4.783, 2.753, 8.098], [-4.798, -2.76, 8.096], [-0.007, -0.002, 8.103], [-6.374, 0.017, 8.098], [-3.176, -0.007, 8.197], [-6.359, -5.516, 9.983], [-7.955, -2.696, 9.999], [-9.552, -5.535, 10.024], [-4.794, 2.721, 10.038], [-4.831, -2.771, 10.04], [-0.034, 0.008, 10.062], [-6.369, 0.052, 10.051], [-3.153, -0.004, 10.224], [-7.951, -4.549, 10.546], [-9.575, -1.839, 10.611], [-3.197, 3.666, 10.628], [-6.378, -1.785, 10.688], [-4.817, -4.619, 10.721], [-3.207, -1.925, 10.716], [-4.771, 0.918, 10.778], [-1.538, 0.972, 10.818], [-5.063, -4.992, 12.663], [-1.181, 1.588, 12.715], [-4.733, 0.998, 12.739], [-7.703, -4.414, 12.771], [-3.216, 3.251, 12.843], [-3.498, -2.872, 12.843], [-9.735, -1.79, 12.882], [-6.281, -1.174, 12.953], [-2.617, -0.102, 13.988], [-5.268, -5.009, 15.419], [-8.98, -5.979, 15.546], [-4.952, 1.395, 15.557], [-6.83, -6.774, 16.784], [-2.652, 0.477, 16.666], [-6.394, -0.367, 16.865], [-7.784, -2.534, 16.411], [-3.43, 4.797, 16.532], [-4.176, -1.727, 16.614], [-7.318, -5.052, 18.649], [-3.058, 2.227, 18.586], [-6.779, 1.357, 18.758], [-8.218, -0.895, 18.646], [-0.763, 0.935, 18.594], [-4.475, -0.005, 18.668], [-9.706, -2.81, 19.645], [-2.24, -0.996, 19.692], [-6.019, -1.93, 19.654], [-8.341, -0.309, 21.504], [-0.907, 1.522, 21.459], [-4.608, 0.571, 21.53]]}, "structure_relaxed_in_r2scan": {"lattice_angstrom": [[-3.188, 5.523, 0.0], [-7.971, -8.284, 0.0], [-2.232, -2.298, 38.634]], "species": ["Bi", "Bi", "Bi", "Ni", "Ni", "Ni", "Ni", "Ni", "Ni", "Bi", "Bi", "Bi", "Bi", "Bi", "Bi", "Ni", "Ga", "Ga", "Ga", "Ga", "N", "N", "Ga", "N", "N", "Ga", "N", "Ga", "N", "Ga", "N", "N", "Ga", "Ga", "Ga", "N", "Ga", "Ga", "N", "Ga", "N", "N", "N", "N", "N", "Ga", "N", "Ga", "Ga", "Ga", "Ga", "Ga", "Ga", "Ga", "Ga", "Ga", "N", "N", "N", "N", "N", "N", "N", "N", "Ga", "Ga", "Ga", "Ga", "Ga", "Ga", "Ga", "Ga", "N", "N", "N", "N", "N", "N", "N", "N", "Ga", "Ga", "Ga", "Ga", "Ga", "Ga", "Ga", "Ga", "N", "N", "N", "N", "N", "N", "N", "N", "Ga", "Ga", "Ga", "Ga", "Ga", "Ga", "Ga", "Ga", "N", "N", "N", "N", "N", "N", "N", "N", "Ga", "Ga", "Ga", "Ga", "Ga", "Ga", "Ga", "Ga", "N", "N", "N", "N", "N", "N", "N", "N", "Ga", "Ga", "Ga", "Ga", "Ga", "Ga", "Ga", "Ga", "N", "N", "N", "N", "N", "N", "N", "N", "Ga", "Ga", "Ga", "Ga", "Ga", "Ga", "Ga", "Ga", "N", "N", "N", "N", "N", "N", "N", "N", "Ni", "Ni", "Ni", "Bi", "Bi", "Bi", "Bi", "Bi", "Bi", "Bi", "Bi", "Bi", "Ni", "Ni", "Ni", "Bi", "Bi", "Bi", "Bi", "Bi", "Bi", "Ni", "Ni", "Ni", "Bi", "Bi", "Bi", "Bi", "Bi", "Bi"], "cartesian_positions_angstrom": [[-8.87, -2.244, -16.52], [-5.26, -1.442, -16.426], [-1.423, -0.475, -16.413], [-3.774, 0.69, -16.228], [-7.985, -6.55, -16.086], [-7.48, -0.096, -16.298], [-1.976, 1.354, -14.556], [-5.757, 0.58, -14.657], [-6.08, -5.95, -14.472], [-8.451, -5.042, -13.594], [-7.53, -8.097, -13.637], [-3.437, -0.54, -13.597], [-4.887, -3.704, -13.62], [-4.35, 2.509, -13.583], [-7.139, -1.301, -13.188], [-1.673, 1.076, -12.14], [-4.755, 2.706, -10.81], [-4.767, -2.852, -10.789], [-6.388, -0.101, -10.736], [-9.57, -5.424, -10.702], [-1.614, 0.949, -10.061], [-9.57, -1.84, -10.057], [-6.376, -5.515, -10.54], [-3.172, -1.903, -10.106], [-4.812, 0.872, -10.085], [-3.221, -0.052, -10.696], [-6.31, -1.914, -9.99], [-7.974, -8.28, -10.745], [-3.207, 3.706, -10.06], [-7.93, -2.702, -10.763], [-7.962, -4.551, -10.054], [-4.758, -4.662, -10.016], [-3.18, -1.872, -8.137], [-4.789, 0.897, -8.123], [-3.202, 3.684, -8.11], [-3.184, -0.021, -7.49], [-6.345, -1.872, -8.074], [-4.758, -4.621, -8.065], [-7.98, -8.281, -7.469], [-7.973, -4.583, -8.076], [-7.972, -2.756, -7.444], [-6.381, -5.524, -7.46], [-6.361, -0.025, -7.444], [-4.753, -2.784, -7.439], [-4.778, 2.74, -7.478], [-1.601, 0.928, -8.097], [-1.599, 2.768, -7.471], [-9.564, -1.848, -8.083], [-7.971, -2.762, -5.493], [-6.369, -0.01, -5.497], [-4.782, 2.752, -5.518], [-6.379, -5.526, -5.5], [-4.77, -2.771, -5.495], [-3.189, -0.011, -5.522], [-9.57, -5.524, -5.508], [-0.006, -0.002, -5.507], [-9.57, -1.844, -4.872], [-4.78, -4.614, -4.869], [-3.18, -1.845, -4.872], [-7.974, -4.606, -4.872], [-6.371, -1.851, -4.868], [-4.776, 0.914, -4.875], [-3.192, 3.679, -4.878], [-1.6, 0.918, -4.88], [-9.565, -1.841, -2.917], [-4.783, -4.602, -2.917], [-3.188, -1.841, -2.917], [-7.971, -4.602, -2.917], [-6.377, -1.841, -2.917], [-4.783, 0.92, -2.917], [-3.188, 3.682, -2.917], [-1.594, 0.92, -2.917], [-7.971, -2.761, -2.277], [-6.377, 0.0, -2.277], [-4.783, 2.761, -2.277], [-6.377, -5.522, -2.277], [-4.783, -2.761, -2.277], [-3.188, 0.0, -2.277], [-9.565, -5.522, -2.277], [0.0, 0.0, -2.277], [-7.971, -2.761, -0.32], [-6.377, 0.0, -0.32], [-4.783, 2.761, -0.32], [-6.377, -5.522, -0.32], [-4.783, -2.761, -0.32], [-3.188, 0.0, -0.32], [-9.565, -5.522, -0.32], [0.0, 0.0, -0.32], [-9.565, -1.841, 0.32], [-4.783, -4.602, 0.32], [-3.188, -1.841, 0.32], [-7.971, -4.602, 0.32], [-6.377, -1.841, 0.32], [-4.783, 0.92, 0.32], [-3.188, 3.682, 0.32], [-1.594, 0.92, 0.32], [-9.565, -1.841, 2.277], [-4.783, -4.602, 2.277], [-3.188, -1.841, 2.277], [-7.971, -4.602, 2.277], [-6.377, -1.841, 2.277], [-4.783, 0.92, 2.277], [-3.188, 3.682, 2.277], [-1.594, 0.92, 2.277], [-7.971, -2.761, 2.917], [-6.377, 0.0, 2.917], [-4.783, 2.761, 2.917], [-6.377, -5.522, 2.917], [-4.783, -2.761, 2.917], [-3.188, 0.0, 2.917], [-9.565, -5.522, 2.917], [0.0, 0.0, 2.917], [-7.978, -2.758, 4.874], [-6.377, 0.005, 4.876], [-4.79, 2.758, 4.884], [-6.383, -5.52, 4.875], [-4.786, -2.756, 4.876], [-3.192, -0.004, 4.878], [-9.573, -5.527, 4.88], [-0.01, -0.002, 4.877], [-9.575, -1.841, 5.494], [-4.786, -4.598, 5.493], [-3.194, -1.841, 5.518], [-7.979, -4.599, 5.496], [-6.382, -1.836, 5.496], [-4.781, 0.915, 5.513], [-3.196, 3.68, 5.501], [-1.604, 0.916, 5.513], [-9.583, -1.84, 7.453], [-4.789, -4.592, 7.449], [-6.386, -1.821, 7.453], [-7.981, -4.591, 7.455], [-3.2, 3.678, 7.462], [-1.613, 0.906, 7.484], [-4.77, 0.906, 7.483], [-3.199, -1.837, 7.491], [-6.384, -5.518, 8.056], [-7.976, -2.742, 8.07], [-1.6, 2.761, 8.07], [-4.791, 2.75, 8.085], [-4.809, -2.758, 8.09], [-0.009, -0.008, 8.088], [-6.387, 0.018, 8.087], [-3.19, -0.014, 8.167], [-6.378, -5.507, 10.008], [-7.968, -2.7, 10.026], [-9.577, -5.533, 10.026], [-4.806, 2.718, 10.04], [-4.847, -2.766, 10.052], [-0.042, -0.006, 10.058], [-6.393, 0.051, 10.054], [-3.185, -0.025, 10.204], [-7.977, -4.553, 10.578], [-9.592, -1.836, 10.616], [-3.216, 3.662, 10.637], [-6.393, -1.778, 10.696], [-4.828, -4.607, 10.701], [-3.219, -1.93, 10.707], [-4.788, 0.91, 10.738], [-1.574, 0.941, 10.714], [-5.065, -4.949, 12.662], [-1.21, 1.549, 12.559], [-4.713, 0.978, 12.704], [-7.8, -4.461, 12.834], [-3.233, 3.244, 12.876], [-3.474, -2.858, 12.867], [-9.73, -1.78, 12.886], [-6.269, -1.159, 12.976], [-2.567, -0.023, 14.036], [-5.293, -5.093, 15.439], [-8.976, -5.97, 15.821], [-4.95, 1.374, 15.637], [-6.74, -6.825, 16.854], [-2.656, 0.419, 16.756], [-6.384, -0.381, 16.906], [-7.676, -2.593, 16.368], [-3.398, 4.752, 16.445], [-4.174, -1.745, 16.483], [-7.308, -4.981, 18.728], [-3.088, 2.326, 18.691], [-6.741, 1.414, 18.817], [-8.172, -0.783, 18.655], [-0.776, 1.072, 18.419], [-4.486, 0.082, 18.568], [-9.695, -2.709, 19.485], [-2.218, -0.842, 19.484], [-5.968, -1.866, 19.576], [-8.234, -0.411, 21.526], [-0.836, 1.403, 21.602], [-4.525, 0.416, 21.676]]}}], "run_times": ["structure search with the learned potential PET-MAD, 2 runs (177 to 190 atoms): 1,029 to 1,046 s each on 16 vCPUs (AMD EPYC).", "r²SCAN relaxation in our DFT code, 2 runs (177 to 190 atoms): 252 to 643 s each on 16 vCPUs (Intel Xeon).", "r²SCAN single point in our DFT code (177 atoms): 1,262 s on 16 vCPUs (Intel Xeon).", "r²SCAN single point in our DFT code (190 atoms): 177 s on 16 vCPUs (Intel Xeon)."]}